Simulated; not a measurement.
{"formula": "CrMnAl4", "space_group": "P4/mmm", "property": "optical response and colour of a metal", "method": {"name": "r²SCAN", "program": "dft", "known_error": "In our tests on 21 metals, its reflectance near 633 nm missed the measured one by 4 percentage points in the median, but by 19 to 28 in copper, TiN and AuAl₂, and in an earlier test by 38 in VN."}, "notes": ["The spectrum is that of independent particles, without local fields or spin–orbit coupling. The free electrons' damping isn't calculated, but taken as 0.1 eV. The transitions between bands are smeared by 0.1 eV, and their lifetimes, which would smooth peaks and dips, are left out.", "A reflectance is a flat surface's at normal incidence, and the colour is that of its mirror reflection in daylight. They and ε are means over polarisations. The film is free-standing and has that mean ε, and the sunlight is AM1.5G. The sphere is far smaller than the wavelength, and a value for a range is a mean over photon energy. The dip is the lowest clear local minimum from 390 to 750 nm, and its place is only rough.", "These are the figures of the magnetic order that is given, and can change much with that order. The plasma energy and colour can be far off if the moments are false.", "The lowest plasmon is taken as the first energy at which ε₁ rises through zero with an ε₂ under 2, or under 5 if that zero is sharp. The strongest peak of energy loss can lie far higher. Over 8 eV ε₁ often grazes zero, so the plasmon can be many eV wide, and another zero could have counted. Its energy hasn't been tested against measurement.", "The remaining notes are on the crystal's structure and ground state.", "r²SCAN puts the magnetic metals Cr, Fe and Co too low in energy beside many of their compounds, so one that has been made can seem unstable, most of all where that element is among its competing phases.", "r²SCAN can give a metal moments that are too large, or that the real one lacks, and can choose the wrong order."], "values": {"unscreened_plasma_energy_of_free_electrons_eV": 4.17, "least_unscreened_plasma_energy_over_polarisations_eV": 1.75, "polarisation_of_plasmon_and_onset": "across c", "lowest_plasmon_eV": 18.03, "interband_onset_eV": null, "reflectance_percent": {"450 nm": 54, "550 nm": 48, "633 nm": 47, "650 nm": 47}, "permittivity_at_633_nm": {"ε1": 10, "ε2": 19}, "dip_in_reflectance": {"wavelength_nm": 620, "reflectance_percent": 46}, "interband_ε2": {"0.5 eV": 17, "0.75 eV": 17, "1 eV": 20, "1.25 eV": 22, "1.5 eV": 20, "2 eV": 18, "3 eV": 24, "5 eV": 12}, "colour_CIELAB": {"L*": 75, "a*": 1, "b*": -6, "C*": 6}, "sunlight_absorbed_by_an_opaque_piece_percent": 47, "daylight_through_a_10_nm_film_percent": 22, "width_of_hyperbolic_range_eV": 0.24, "absorption_of_a_small_sphere_in_water_um2_per_um3": {"400 to 700 nm": 9.0, "700 to 1350 nm": 5.3}, "mean_interband_ε2_from_800_to_2500_nm": 19}, "structure": {"cell": {"a": 3.066, "c": 8.983}, "sites": [["Cr", "1a", 0, 0, 0], ["Mn", "1d", 0.5, 0.5, 0.5], ["Al", "2g", 0, 0, 0.3403], ["Al", "2h", 0.5, 0.5, 0.1586]], "relaxed_in": "r²SCAN", "starting_structure": "a calculated one from the Open Quantum Materials Database"}, "ground_state": {"method": "r²SCAN", "program": "dft", "energy_above_hull_meV_per_atom": 65, "magnetic_order": "ferrimagnetic"}, "notes_on_the_results": {"notes": ["The free electrons' plasma energy is 4.17 eV (4.9 across c and 1.8 along c). The plasmon is given for light polarised across c, where the crystal conducts best. That polarisation's ε₁ first rises through zero at 1.30 eV, but with an ε₂ of 22 that is too damped to count as a plasmon. The lowest zero that is sharp, or has little loss, is the plasmon at 18.03 eV.", "Up to 8 eV, the mean ε₂ of the transitions between bands has local peaks of 22 at 1.2 eV and 26 at 2.8 eV. For light polarised across c, the ε₂ of the transitions between bands is already over 1 at 0.3 eV, the lowest energy that is looked at, so no onset is given. A clear window, in which it stays under 1 just above the plasmon, is looked for only where the plasmon lies under 5 eV.", "At 633 nm, by axis, ε is 8.5 + 15i across c and 14 + 26i along c. Depending on the polarisation, it reflects 43% across c and 53% along c, a contrast of 10 points.", "The absorption of a small sphere of it in water has no strong, clear peak between 0.5 and 5 eV, but rises to 43 μm² per μm³ by 5 eV. The sphere's plasmon needs ε₁ near −3.5 and a small ε₂.", "From 0.40 eV to 0.64 eV the crystal is hyperbolic: ε₁ is negative for one polarisation and positive for another, and in both larger in size than ε₂. The loss matters least at 0.49 eV, where ε is −69 + 41i across c and 20 + 12i along c. Its lower end is set by the positive ε₁, and just beyond it ε is 14 + 15i along c. Its upper end is set by the negative ε₁, and just beyond it ε is −29 + 30i across c."]}, "run_times": {"this_property": ["r²SCAN single point with independent-particle optics (6 atoms, 1,014 k-points, 507-point k-mesh for the optics, 61 bands, k·p interpolation between the k-points, spin-polarised): 71 s on 4 vCPUs (Intel Xeon)."]}}